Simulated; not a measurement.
{"formula": "K3PaGe2O8", "space_group": "P-3m1", "property": "effective masses", "method": {"name": "r²SCAN without spin–orbit coupling or phonons, as the bare bands' conductivity masses, averaged over each edge's carriers at 300 K", "program": "The DFT code and BoltzTraP2 26.3.1"}, "notes": ["A carrier's mass is the harmonic mean over directions.", "The distance to the next band is the least at one k-point, among the states within 0.1 eV of the edge.", "A density-of-states mass gives the effective density of states at 300 K, and can lie under the conductivity mass where a band isn't parabolic.", "Values are capped at 50 mₑ. A heavier mass is only rough, and the interpolation's noise can make it far too light.", "In reality an actinide's 5f bands are much changed by spin–orbit coupling and by correlation, which are left out, so the figures for any edge that is made of them are only a rough guide.", "The remaining notes are on the crystal's structure and ground state.", "Few compounds of Pa have been made, so a missing competing phase is likelier than usual.", "Where empty 5f levels set the gap, that in r²SCAN can be far narrower than a hybrid functional's, and we haven't tested it against measurement."], "caution": "Some of these results are doubtful; see the notes after them.", "structure": {"cell": {"a": 5.866, "c": 7.638}, "sites": [["K", "1a", 0, 0, 0], ["K", "2d", "1/3", "2/3", 0.3056], ["Pa", "1b", 0, 0, 0.5], ["Ge", "2d", "1/3", "2/3", 0.7652], ["O", "2d", "1/3", "2/3", 0.9844], ["O", "6i", 0.1739, 0.8261, 0.6641]], "relaxed_in": "r²SCAN", "starting_structure": "a calculated one from the Alexandria database"}, "values": {"electron_mass_mₑ": "over 50", "electron_masses_by_direction_mₑ": {"in the ab plane": "over 50", "along c": "over 50"}, "electron_density_of_states_mass_mₑ": 33, "effective_density_of_conduction_states_at_300_K_per_cm3": 4.7e+21, "conduction_bottom_at": "A", "distance_to_the_next_conduction_band_eV": 0.49, "hole_mass_mₑ": 15, "hole_masses_by_direction_mₑ": {"in the ab plane": 14, "along c": 17}, "hole_density_of_states_mass_mₑ": 21, "effective_density_of_valence_states_at_300_K_per_cm3": 2.4e+21, "valence_top_at": "K", "distance_to_the_next_valence_band_eV": 0.0}, "ground_state": {"method": "r²SCAN", "program": "dft", "energy_above_hull_meV_per_atom": 42, "magnetic_order": "none"}, "notes_on_the_results": {"notes": ["Electrons, whose edge lies at A: 720 mₑ in the ab plane and 160 along c, with a harmonic mean of 330. Their density-of-states mass, with all bands and valleys, is 32.6 mₑ. At the edge's own wavevector, the next band lies 0.61 eV higher. Among the states within 0.1 eV of the edge, that vertical distance falls to about 0.49 eV.", "With spin–orbit coupling the conduction bottom is at L, so the electrons' masses may differ from these.", "With spin–orbit coupling the valence top is at Γ, so the holes' masses may differ from these."], "on_the_method": {"known_error": "We have no test on bands as narrow as its electrons' and holes', whose masses depend strongly on the functional, and whose real carriers often hop as small polarons."}}, "run_times": {"this_property": ["r²SCAN single point with band energies, 2 runs (14 atoms, 48 k-points): 13 s (bands at 30 k-points) and 21 s (bands at 38 k-points) on 4 vCPUs (Intel Xeon).", "r²SCAN single point with band energies, 3 runs (14 atoms, 48 k-points): from 10 s (bands at 176 k-points) to 20 s (bands at 320 k-points) on 16 vCPUs (Intel Xeon), summing to 47 s.", "BoltzTraP2, band interpolation and Boltzmann transport (14 atoms, 4 bands, 204 irreducible k-points): 4 s on 4 vCPUs (AMD EPYC).", "Together these used 15 vCPU-minutes."]}}